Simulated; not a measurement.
{"formula": "CrB", "space_group": "Cmcm", "property": "relaxed structure and ground state", "method": {"name": "vdW-DF3-opt2", "program": "VASP 6.6.1", "in_general": "The crystal is relaxed with density functional theory in VASP, a plane-wave PAW code, using vdW-DF3-opt2, a nonlocal van der Waals functional, with spin. DFT starts from a learned potential's guess (PET-MAD or PET-OMat) where that lies near the starting structure, and from the starting structure too where the guess goes far. A few collinear magnetic orders are tried wherever a moment survives, and the relaxation keeps the starting symmetry unless such an order lowers it. All this is at 0 K, for perfectly ordered crystals, without zero-point energy, spin–orbit coupling or a Hubbard U. VASP gives the energies, forces and stresses, and our own optimiser moves the atoms and the cell, with the stress corrected for the finite cutoff."}, "structure": {"cell": {"a": 2.911, "b": 7.808, "c": 2.902}, "sites": [["Cr", "4c", 0, 0.1458, 0.25], ["B", "4c", 0, 0.4352, 0.25]], "relaxed_in": "vdW-DF3-opt2", "starting_structure": "a measured one from the Crystallography Open Database", "before_relaxation": {"space_group": "Cmcm", "cell": {"a": 2.969, "b": 7.858, "c": 2.932}, "sites": [["Cr", "4c", 0, 0.1445, 0.25], ["B", "4c", 0, 0.435, 0.25]]}}, "values": {"volume_Å3_per_atom": 8.25, "density_g_per_cm3": 6.32, "formation_energy_eV_per_atom": -0.524, "band_gap_eV": 0.0, "magnetic_order": "none"}, "measured": ["Measured at an unlisted temperature: a = 2.969 Å, b = 7.858 Å and c = 2.932 Å (Wyckoff, Crystal Structures, volume 1, 1963; COD 9008948). The relaxed volume is 3.6% smaller. In the measured cell, the relaxed fractional coordinates put every atom within 0.01 Å of its measured place."], "notes_on_the_results": {"notes": ["Relaxed CrB: space group Cmcm, 4 atoms in the primitive cell, 8.25 Å³ per atom, 6.32 g/cm³", "Neighbours: Cr has 7 B (4 at 2.15, 2 at 2.20 and 1 at 2.26 Å) and 10 Cr at 2.62 to 2.91 Å. B has 2 B at 1.77 Å (110° apart) and 7 Cr (4 at 2.15, 2 at 2.20 and 1 at 2.26 Å).", "Formation energy: −0.524 eV per atom, from antiferromagnetic bcc Cr (space group Im-3m) and α-rhombohedral B (space group R-3m).", "Magnetism: no moments. No lower state came from starting with parallel or opposed spins.", "Band gap (vdW-DF3-opt2): none, so it is a metal. The density of states at the Fermi level, averaged over about 0.1 eV, is 0.68 per eV per atom."]}, "run_times": {"this_calculation": ["VASP, vdW-DF3-opt2 single point, 21 runs (light settings): from 18 s (4 atoms, 756 k-points) to 4.2 min (8 atoms, 378 k-points, spin-polarised) on 16 vCPUs, summing to 22 min.", "The learned potential PET-OMat, finite-difference Hessian to precondition DFT's relaxation, 2 runs (4 atoms): 7 to 9 s each on 4 vCPUs (Intel Xeon).", "VASP, vdW-DF3-opt2 relaxation, 2 runs (4 atoms, 3 steps): 66 s (576 k-points) and 2.4 min (3,234 k-points) on 16 vCPUs (Intel Xeon).", "VASP, vdW-DF3-opt2 single point with band energies (4 atoms, 1,350 k-points, bands at 550 k-points): 65 s on 16 vCPUs (Intel Xeon).", "Together these used 7.0 vCPU-hours."]}}